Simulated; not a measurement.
{"formula": "Ba2GaSe4", "space_group": "P2_1/c", "property": "relaxed structure and ground state", "method": {"name": "r²SCAN", "program": "VASP 6.6.1", "in_general": "The crystal is relaxed with density functional theory in VASP, a plane-wave PAW code, using r²SCAN, a meta-GGA functional, with spin. DFT starts from a learned potential's guess (PET-MAD or PET-OMat) where that lies near the starting structure, and from the starting structure too where the guess goes far. A few collinear magnetic orders are tried wherever a moment survives, and the relaxation keeps the starting symmetry unless such an order lowers it. All this is at 0 K, for perfectly ordered crystals, without zero-point energy, spin–orbit coupling, a Hubbard U or long-range dispersion forces. VASP gives the energies, forces and stresses, and our own optimiser moves the atoms and the cell, with the stress corrected for the finite cutoff."}, "values": {"volume_Å3_per_atom": 31.15, "density_g_per_cm3": 5.03, "formation_energy_eV_per_atom": -1.683, "cohesive_energy_eV_per_atom": 4.12, "band_gap_eV": 1.37, "least_direct_gap_eV": 1.37, "magnetic_order": "none"}, "structure": {"cell": {"a": 13.313, "b": 6.484, "c": 20.857, "beta": 104.34}, "sites": [["Ba", "4e", 0.0279, 0.2328, 0.1872], ["Ba", "4e", 0.1186, 0.2384, 0.4618], ["Ba", "4e", 0.3546, 0.7447, 0.4514], ["Ba", "4e", 0.3932, 0.235, 0.2838], ["Ga", "4e", 0.1969, 0.6841, 0.5993], ["Ga", "4e", 0.3848, 0.1777, 0.5983], ["Se", "4e", 0.0811, 0.7275, 0.1639], ["Se", "4e", 0.1109, 0.736, 0.4827], ["Se", "4e", 0.1865, 0.0511, 0.3255], ["Se", "4e", 0.1876, 0.0804, 0.8246], ["Se", "4e", 0.2291, 0.1857, 0.1255], ["Se", "4e", 0.3723, 0.6923, 0.1156], ["Se", "4e", 0.3836, 0.2467, 0.4863], ["Se", "4e", 0.4587, 0.7359, 0.3221]], "relaxed_in": "r²SCAN", "starting_structure": "a calculated one from the Materials Project", "before_relaxation": {"space_group": "P2_1/c", "cell": {"a": 13.436, "b": 6.541, "c": 21.035, "beta": 104.29}, "sites": [["Ba", "4e", 0.0275, 0.2315, 0.1876], ["Ba", "4e", 0.1184, 0.2372, 0.462], ["Ba", "4e", 0.3542, 0.7432, 0.4515], ["Ba", "4e", 0.3932, 0.235, 0.2838], ["Ga", "4e", 0.1965, 0.6831, 0.5998], ["Ga", "4e", 0.3849, 0.1769, 0.5982], ["Se", "4e", 0.0793, 0.7272, 0.1644], ["Se", "4e", 0.1108, 0.735, 0.4827], ["Se", "4e", 0.1867, 0.0503, 0.3258], ["Se", "4e", 0.1879, 0.0802, 0.8251], ["Se", "4e", 0.2286, 0.1868, 0.1258], ["Se", "4e", 0.3726, 0.693, 0.1157], ["Se", "4e", 0.3837, 0.2453, 0.4857], ["Se", "4e", 0.4579, 0.7362, 0.3218]]}}, "notes_on_the_results": {"notes": ["Relaxed Ba₂GaSe₄: space group P2_1/c, 56 atoms in the primitive cell, 31.15 Å³ per atom, 5.03 g/cm³", "Neighbours: Ba1 has 9 Se at 3.26 to 3.74 Å. Ba2 has 8 Se at 3.24 to 3.53 Å. Ba3 has 8 Se at 3.31 to 3.67 Å [BaSe₈ triangular dodecahedron]. Ba4 has 7 Se at 3.29 to 3.49 Å. Ga1 and Ga2 have 4 Se at 2.35 to 2.47 Å [GaSe₄ tetrahedron, angles 100 to 126°]. Se1, Se7 and Se8 have 1 Ga at 2.35 to 2.39 Å and 4 Ba at 3.24 to 3.74 Å. Se2 has 1 Ga at 2.44 Å and 5 Ba at 3.26 to 3.57 Å. Se3 and Se4 have 1 Se at 2.39 Å and 5 Ba at 3.29 to 3.67 Å. Se5 has 2 Ga at 2.45 and 2.47 Å (114° apart) and 3 Ba (1 at 3.26, 1 at 3.40 and 1 at 3.49 Å). Se6 has 2 Ga at 2.41 and 2.44 Å (114° apart) and 2 Ba at 3.31 and 3.40 Å. The shortest Ba–Ga distance is 3.89 Å.", "Formation energy: −1.683 eV per atom, from bcc Ba (space group Im-3m), α-Ga (space group Cmce) and trigonal Se (space group P3_121).", "Magnetism: no moments survive from a start with parallel spins.", "Band gap (r²SCAN): 1.37 eV, direct, at the zone-boundary point k = (0, 0.5, 0). Here k is in the reciprocal axes of the conventional cell."]}, "run_times": {"this_calculation": ["The learned potential PET-MAD, first guess at the structure, which DFT may not use (56 atoms): 14 s on 4 vCPUs (AMD EPYC).", "VASP, r²SCAN single point, 2 runs (56 atoms): 58 min (4 k-points, spin-polarised, light settings) and 1.7 h (18 k-points) on 16 vCPUs.", "The learned potential PET-OMat, finite-difference Hessian to precondition DFT's relaxation (56 atoms): 16 s on 4 vCPUs (Intel Xeon).", "VASP, r²SCAN relaxation (56 atoms, 4 k-points, 3 steps): 35 min on 32 vCPUs (AMD EPYC).", "VASP, r²SCAN single point with band energies (56 atoms, 8 k-points, bands at 56 k-points): 2.6 h on 16 vCPUs (Intel Xeon).", "Together these used 104 vCPU-hours."]}}